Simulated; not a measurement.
{"formula": "Mg3GaAs3", "space_group": "Pnma", "property": "electric field gradients and quadrupole couplings", "method": {"name": "r²SCAN", "program": "dft", "known_error": "In our tests on 74 crystals, 83 quadrupole couplings of various elements lay typically 10% from the measured ones, and within 25% four times in five, though small ones can be far off."}, "notes": ["The gradients are for atoms at rest. Vzz is the tensor's principal value of largest size. A coupling is the size of eQVzz/h, for the isotope's tabulated quadrupole moment Q (Stone, IAEA, INDC(NDS)-0833, 2021). A site's number counts its element's sites in the structure's order."], "structure": {"cell": {"a": 11.072, "b": 3.917, "c": 12.992}, "sites": [["Mg", "4c", 0.0564, 0.25, 0.0982], ["Mg", "4c", 0.258, 0.25, 0.2869], ["Mg", "4c", 0.3344, 0.25, 0.0054], ["Ga", "4c", 0.0592, 0.25, 0.7013], ["As", "4c", 0.0443, 0.25, 0.3719], ["As", "4c", 0.1136, 0.25, 0.8888], ["As", "4c", 0.2676, 0.25, 0.6276]], "relaxed_in": "r²SCAN", "starting_structure": "a guess, made by putting other elements into another crystal's structure, and relaxing or resizing it with learned potentials"}, "values": {"sites": {"Mg1": {"Vzz_1e21_V_per_m2": 1.39, "asymmetry": 0.07, "isotope": "25Mg", "quadrupole_coupling_size_MHz": 6.7, "highest_NQR_line_MHz": 2.01}, "Mg2": {"Vzz_1e21_V_per_m2": -0.41, "asymmetry": 0.56, "isotope": "25Mg", "quadrupole_coupling_size_MHz": 1.96, "highest_NQR_line_MHz": 0.557}, "Mg3": {"Vzz_1e21_V_per_m2": 0.34, "asymmetry": 0.28, "isotope": "25Mg", "quadrupole_coupling_size_MHz": 1.62, "highest_NQR_line_MHz": 0.478}, "Ga": {"Vzz_1e21_V_per_m2": 2.22, "asymmetry": 0.05, "isotope": "69Ga", "quadrupole_coupling_size_MHz": 9.2, "highest_NQR_line_MHz": 4.6}, "As1": {"Vzz_1e21_V_per_m2": -12.5, "asymmetry": 0.24, "Vzz_axis": "at 85° to its shortest bond (to Ga)", "isotope": "75As", "quadrupole_coupling_size_MHz": 94.0, "highest_NQR_line_MHz": 47.4}, "As2": {"Vzz_1e21_V_per_m2": 12.3, "asymmetry": 0.38, "Vzz_axis": "towards a neighbouring Ga", "isotope": "75As", "quadrupole_coupling_size_MHz": 92.2, "highest_NQR_line_MHz": 47.2}, "As3": {"Vzz_1e21_V_per_m2": 9.19, "asymmetry": 0.14, "Vzz_axis": "towards a neighbouring Ga", "isotope": "75As", "quadrupole_coupling_size_MHz": 69.1, "highest_NQR_line_MHz": 34.7}}}, "ground_state": {"method": "r²SCAN", "program": "dft", "energy_above_hull_meV_per_atom": 115, "magnetic_order": "none"}, "notes_on_the_results": {"notes": ["By Löwdin's projections, As1's p orbital along the axis of Vzz holds 1.65 electrons, and the two across it 1.35 each on average; As2's p orbital along the axis of Vzz holds 1.36 electrons, and the two across it 1.65 each on average; As3's p orbital along the axis of Vzz holds 1.35 electrons, and the two across it 1.65 each on average. These counts move charge from anions to cations, so they compare only between sites with like neighbours, and to about 0.03 electron. In our tests such counts followed large changes of a gradient, but not always those of about 10%.", "The remaining notes are on the crystal's structure and ground state.", "At its size, the gap in r²SCAN is typically 20 to 40% too narrow, by our tests, and can be under half the real one."]}, "run_times": {"this_property": ["r²SCAN single point with electric field gradients (28 atoms, 84 k-points): 17 s on 16 vCPUs (Intel Xeon).", "r²SCAN single point (28 atoms, 84 k-points): 26 s on 16 vCPUs (Intel Xeon).", "Together these used 11 vCPU-minutes."]}}